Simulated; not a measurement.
{"formula": "Ag2PO3F", "space_group": "C2/c", "property": "Bader charges", "method": {"name": "r²SCAN, with Bader's analysis of the density", "program": "our DFT code", "known_error": "In our tests on over 100 crystals, our DFT code's and VASP's mean charges of an element differed by 0.01 e in the median, and by about 0.3 e at most, in perchlorates, where our DFT code's match a calculation with all the electrons."}, "notes": ["Sites are numbered by element in the order of the structure's list, and are given only where an element's atoms differ by 0.05 e or more.", "A Bader charge is not an oxidation state: in a salt it's usually smaller, and in an alloy it also counts how the atoms share the space.", "Our own script averages the atoms' charges, and gives any maximum of the density on a bond between two like atoms of a non-metal or metalloid to those atoms.", "The remaining notes are on the crystal's structure and ground state.", "r²SCAN puts Cu's and Ag's filled d levels too high, so such a compound's gap is typically 0.8 to 1.5 eV too narrow, and can close."], "structure": {"cell": {"a": 9.35, "b": 5.446, "c": 14.825, "beta": 84.83}, "sites": [["Ag", "4a", 0, 0, 0], ["Ag", "4e", 0, 0.0336, 0.25], ["Ag", "8f", 0.1255, 0.4466, 0.6768], ["P", "8f", 0.1947, 0.4506, 0.883], ["O", "8f", 0.0802, 0.2547, 0.8751], ["O", "8f", 0.1539, 0.1491, 0.1146], ["O", "8f", 0.1839, 0.3364, 0.3176], ["F", "8f", 0.1571, 0.4339, 0.4805]], "relaxed_in": "r²SCAN", "starting_structure": "a measured one from the Crystallography Open Database"}, "values": {"mean_charges_e": {"Ag": 0.73, "P": 3.86, "O": -1.48, "F": -0.85}, "charges_of_unlike_sites_e": {"Ag1": 0.77, "Ag2": 0.74, "Ag3": 0.7}, "mean_basin_volumes_Å3": {"Ag": 18.3, "P": 2.9, "O": 13.7, "F": 13.5}}, "ground_state": {"method": "r²SCAN", "program": "our DFT code", "energy_above_hull_meV_per_atom": 4, "magnetic_order": "none"}, "run_times": {"this_property": ["Our DFT code, r²SCAN single point with Bader charges (28 atoms, 98 k-points): 20 s on 16 vCPUs (AMD EPYC)."]}}